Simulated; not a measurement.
{"formula": "V5Ru6Zn", "space_group": "Cmmm", "property": "electric field gradients and quadrupole couplings", "method": {"name": "r²SCAN", "program": "dft", "known_error": "In our tests on 74 crystals, none a known magnet or with a U, 83 quadrupole couplings lay typically 10% from the measured ones, but small ones can be far off, and in four salts with nearly degenerate d orbitals Fe's Mössbauer splittings were mostly 1.6 to 3 times too large."}, "notes": ["The gradients are for atoms at rest. Vzz is the tensor's principal value of largest size. A coupling is the size of eQVzz/h, for the isotope's tabulated quadrupole moment Q (Stone, IAEA, INDC(NDS)-0833, 2021). A site's number counts its element's sites in the structure's order.", "The gradients are those of the magnetic state, whose order, uneven filling of the orbitals or slight distortion can give a site a gradient or an asymmetry that the structure's symmetry forbids. Where it makes a site's atoms differ, the largest is given. An NQR line leaves out the hyperfine field of that order, which would split it.", "The remaining notes are on the crystal's structure and ground state.", "r²SCAN can give a metal moments that are too large, or that the real one lacks, and can choose the wrong order."], "caution": "Some of these results are doubtful; see the notes after them.", "structure": {"cell": {"a": 4.21, "b": 12.673, "c": 5.989}, "sites": [["V", "2a", 0, 0, 0], ["V", "4i", 0, 0.3303, 0], ["V", "4j", 0, 0.3386, 0.5], ["Ru", "4l", 0, 0.5, 0.2466], ["Ru", "8n", 0, 0.1683, 0.2524], ["Zn", "2d", 0, 0, 0.5]], "relaxed_in": "r²SCAN", "starting_structure": "a guess, made by putting other elements into another crystal's structure, and relaxing or resizing it with learned potentials"}, "values": {"sites": {"V1": {"Vzz_1e21_V_per_m2": 2.18, "asymmetry": 0.85, "Vzz_axis": "along c", "isotope": "51V", "quadrupole_coupling_size_MHz": 2.74, "highest_NQR_line_MHz": 0.542}, "V2": {"Vzz_1e21_V_per_m2": 0.31, "asymmetry": 0.87, "Vzz_axis": "along c", "isotope": "51V", "quadrupole_coupling_size_MHz": 0.394, "highest_NQR_line_MHz": 0.078}, "V3": {"Vzz_1e21_V_per_m2": -1.14, "asymmetry": 0.03, "Vzz_axis": "along c", "isotope": "51V", "quadrupole_coupling_size_MHz": 1.43, "highest_NQR_line_MHz": 0.306}, "Ru1": {"Vzz_1e21_V_per_m2": -1.49, "asymmetry": 0.85, "isotope": "101Ru", "quadrupole_coupling_size_MHz": 16.6, "highest_NQR_line_MHz": 4.51}, "Ru2": {"Vzz_1e21_V_per_m2": -0.63, "asymmetry": 0.24, "isotope": "101Ru", "quadrupole_coupling_size_MHz": 6.97, "highest_NQR_line_MHz": 2.07}, "Zn": {"Vzz_1e21_V_per_m2": 0.46, "asymmetry": 0.91, "isotope": "67Zn", "quadrupole_coupling_size_MHz": 1.35, "highest_NQR_line_MHz": 0.363}}}, "ground_state": {"method": "r²SCAN", "program": "dft", "energy_above_hull_meV_per_atom": 14, "magnetic_order": "ferromagnetic"}, "notes_on_the_results": {"notes": ["At V2, a coarser mesh of k-points changes the gradient by 13%.", "At V3, a coarser mesh of k-points changes the gradient by 5%.", "By Löwdin's projections, V1's d orbitals hold 3.81 electrons, and dxy + dx²−y² − (dxz + dyz)/2 − dz² is +0.12, with z along the axis of Vzz; V2's d orbitals hold 3.80 electrons, and dxy + dx²−y² − (dxz + dyz)/2 − dz² is +0.02, with z along the axis of Vzz; V3's d orbitals hold 3.82 electrons, and dxy + dx²−y² − (dxz + dyz)/2 − dz² is −0.05, with z along the axis of Vzz. These counts move charge from anions to cations, so they compare only between sites with like neighbours, and to about 0.03 electron. A positive imbalance makes Vzz more positive, but uneven p orbitals, which aren't counted, often outweigh it.", "At Ru1, Ru2 and Zn, a coarser mesh of k-points may change the gradient by up to a quarter, or by 0.04 × 10²¹ V/m² where it is small.", "Where the asymmetry is near 1, Vzz's sign and axis say little."]}, "run_times": {"this_property": ["r²SCAN single point with electric field gradients, 2 runs (12 atoms, spin-polarised): 40 s (540 k-points) and 88 s (1,200 k-points) on 16 vCPUs (AMD EPYC).", "r²SCAN single point (12 atoms, 576 k-points, spin-polarised): 60 s on 16 vCPUs (AMD EPYC).", "Together these used 50 vCPU-minutes."]}}